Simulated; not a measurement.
{"formula": "SrLaCoO4", "space_group": "I4mm", "property": "lattice thermal conductivity", "of": {"temperature_K": 300}, "method": {"name": "the phonons' Boltzmann equation with three-phonon, four-phonon and isotope scattering, and wave-like tunnelling between branches, on forces from r²SCAN+U", "program": "The DFT code, phono3py 4.13 and FourPhonon 1.3, with our own scripts for the force constants", "known_error": "In our test of r²SCAN near 300 K on 44 crystals that are bonded in three dimensions, it lay typically 13% above single crystals' measured values and 50% above polycrystals', and one in ten was off by a factor of 2."}, "notes": ["The crystal is taken as perfectly ordered, and any mixing of its elements on one kind of site, as in a solid solution, would usually lower the conductivity, and greatly if their masses differ widely.", "The conductivity is a mean over directions, for the perfect lattice as it is at 0 K, whether or not that survives to this temperature.", "The force constants were fitted to the forces in 148 randomly displaced supercells, with Born charges found by perturbation theory with r²SCAN+U.", "The strongest bonds set the cubic forces' share, which says little of a loosely held atom.", "The carriers' medians are weighted by the heat that each mode carries, and that of the free path needn't be the product of the other two. These medians follow whichever modes still carry the heat, so more scattering can raise them.", "Branches are counted from the lowest at each wavevector.", "The phonons' mesh has 1,690 wavevectors, and a listed mode's share of the heat is that of all its equivalent wavevectors together. The modes nearest Γ also stand for the longer waves that the mesh misses, so their shares, and those of the lowest frequencies, depend on the mesh.", "Tunnelling between branches is in the conductivity, and is left out of the shares of the heat and of the medians.", "An element's sites are numbered in the order in which the structure lists them.", "Wavevectors q are in the reciprocal axes of the conventional cell.", "The remaining notes are on the crystal's structure and ground state.", "In a compound of low-spin Fe, Co or Ni without moments, the gap in r²SCAN+U can be too wide as well as too narrow."], "values": {"conductivity_W_per_m_K": 7.3, "conductivity_by_axis_W_per_m_K": {"a": 7.8, "b": 7.8, "c": 6.4}, "isotopically_pure_conductivity_W_per_m_K": 7.4, "conductivity_in_100_nm_grains_W_per_m_K": 4.8, "conductivity_by_axis_within_one_100_nm_grain_W_per_m_K": {"a": 5.2, "b": 5.2, "c": 3.9}, "frequency_below_which_heat_is_carried_in_100_nm_grains_cm-1": {"50%": 99, "90%": 293}, "percent_of_heat_by_the_lowest_three_branches_in_100_nm_grains": 59, "lattice_thermal_diffusivity_mm2_per_s": 2.8, "isochoric_heat_capacity_MJ_per_m3_K": 2.66, "heat_carriers": {"median_free_path_nm": 44, "median_speed_km_per_s": 3.4, "median_lifetime_ps": 9.8, "percent_of_heat_capacity_that_carries_half_the_heat": 0.74}, "frequency_below_which_heat_is_carried_cm-1": {"50%": 68, "90%": 246}, "percent_of_heat_by_frequency_cm-1": {"0 to 50": 31, "50 to 100": 36, "100 to 150": 12, "150 to 200": 6, "200 to 250": 4, "250 to 300": 3, "300 to 350": 1, "350 to 400": 2, "over 400": 4}, "percent_of_heat_by_branch": {"1": 22, "2": 25, "3": 26, "4": 3, "5": 9, "6": 1, "7 to 21": 15}, "modes_that_carry_the_most_heat": [{"branch": 3, "at": "q = (1/13, 0, 1/5)", "equivalent_wavevectors": 8, "frequency_cm-1": 57, "speed_km_per_s": 6.4, "lifetime_ps": 26, "percent_of_heat": 5.4}, {"branch": 3, "at": "q = (1/13, 0, 0)", "equivalent_wavevectors": 4, "frequency_cm-1": 46, "speed_km_per_s": 6.7, "lifetime_ps": 37, "percent_of_heat": 5.3}, {"branch": 1, "at": "q = (1/13, 0, 0)", "equivalent_wavevectors": 4, "frequency_cm-1": 24, "speed_km_per_s": 3.5, "lifetime_ps": 68, "percent_of_heat": 2.7}, {"branch": 1, "at": "q = (1/13, 0, 1/5)", "equivalent_wavevectors": 8, "frequency_cm-1": 30, "speed_km_per_s": 3.4, "lifetime_ps": 45, "percent_of_heat": 2.6}, {"branch": 3, "at": "q = (1/13, 1/13, 1/5)", "equivalent_wavevectors": 8, "frequency_cm-1": 68, "speed_km_per_s": 5.9, "lifetime_ps": 16, "percent_of_heat": 2.5}, {"branch": 3, "at": "q = (0, 0, 1/5)", "equivalent_wavevectors": 2, "frequency_cm-1": 37, "speed_km_per_s": 6.7, "lifetime_ps": 46, "percent_of_heat": 2.4}, {"branch": 2, "at": "q = (1/13, 0, 0)", "equivalent_wavevectors": 4, "frequency_cm-1": 24, "speed_km_per_s": 3.4, "lifetime_ps": 61, "percent_of_heat": 2.3}, {"branch": 2, "at": "q = (1/13, 1/13, 1/5)", "equivalent_wavevectors": 8, "frequency_cm-1": 45, "speed_km_per_s": 4.0, "lifetime_ps": 30, "percent_of_heat": 2.1}], "heat_capacity_weighted_anharmonic_linewidth_percent_of_frequency": 2.3, "cubic_forces_at_classical_thermal_displacements_percent_of_harmonic": 15, "four_phonon_percent_of_heat_carrying_phonons_scattering": 5, "tunnelling_percent_of_conductivity": 4}, "structure": {"cell": {"a": 3.801, "c": 12.308}, "sites": [["Sr", "2a", 0, 0, 0], ["La", "2a", 0, 0, 0.2796], ["Co", "2a", 0, 0, 0.6351], ["O", "2a", 0, 0, 0.4755], ["O", "2a", 0, 0, 0.7988], ["O", "4b", 0, 0.5, 0.1454]], "relaxed_in": "r²SCAN+U (U = 2.3 eV on Co)", "starting_structure": "a calculated one from the Materials Project"}, "ground_state": {"method": "r²SCAN+U", "program": "dft", "energy_above_hull_meV_per_atom": 6, "magnetic_order": "none"}, "notes_on_the_results": {"notes": ["The conductivity would be 5% higher without four-phonon scattering, and 1% lower in the relaxation-time approximation.", "Our own correction for the longest sound waves, which phono3py's mesh samples poorly, gives 13% of the conductivity.", "The grains' walls are taken to scatter every phonon. The conductivity in grains includes 0.32 W/(m K) of tunnelling, which was calculated again with the walls' scattering added to the modes' widths. The values by axis within one grain include tunnelling.", "Tunnelling isn't calculated again for the mean values without four-phonon scattering and with one isotope of each element, but is held at 0.32 W/(m K).", "By the fitted force constants, the lowest optical mode at Γ is 119 cm⁻¹, moving the atoms mostly perpendicular to c, with 50% of its kinetic energy on La and 47% on Sr; and the lowest mode of the waves that double the cell, at the zone-boundary point q = (0, 0, 1), is 74 cm⁻¹, moving the atoms mostly perpendicular to c, with 58% of its kinetic energy on La, 15% on O (11% on O3), 15% on Co and 11% on Sr. A mode can be low because its atoms are heavy, so these shares needn't show which atom is held most loosely.", "A separate calculation of its harmonic spectrum, by frozen waves, found no imaginary mode at its own wavevectors.", "The remaining notes are on the crystal's structure and ground state.", "The crystal's relaxation began in space group Aea2 with 14 atoms in the primitive cell, and ended within 0.03 Å of the higher symmetry of space group I4mm.", "The crystal lies 6 meV per atom above another structure of this formula, one from our own calculations in space group C2/m."]}, "run_times": {"this_property": ["Drawing of randomly displaced supercells: 1 s on 4 vCPUs (AMD EPYC).", "r²SCAN+U single point, 142 runs: from 9 s (21 atoms, 18 k-points) to 33 s (35 atoms, 15 k-points) on 4 vCPUs (AMD EPYC), summing to 45 min.", "r²SCAN+U single point, 10 runs: from 9 s (35 atoms, 20 k-points) to 17 s (35 atoms, 36 k-points) on 16 vCPUs (AMD EPYC), summing to 2.1 min.", "r²SCAN+U DFPT permittivity and Born charges with their ground state (7 atoms, 192 k-points, further k-points of its own for the field's response): 33 s on 16 vCPUs (AMD EPYC).", "phono3py and FourPhonon, phonon Boltzmann transport with three-phonon scattering and randomly sampled four-phonon processes, after a fit of force constants to given forces (7 atoms, 1,690 three-phonon q-points): 4.8 min on 16 vCPUs (AMD EPYC).", "Together these used 5.0 vCPU-hours."]}}